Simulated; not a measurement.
{"formula": "NbCuZn11", "space_group": "C2/m", "property": "relaxed structure and formation energy", "method": {"name": "r²SCAN", "program": "dft", "known_error": "On alloys and other crystals with few anions or none in our tests, it missed measured formation enthalpies by 0.05 eV per atom and volumes by 1.5% on average. Its competing phases and elements may have used any of our builds. Put on one zero, their energies agreed within 0.13 meV per atom in nine of ten, but about one magnetic run in fifty ended in another state."}, "notes": ["A learned potential took the relaxation's first steps, and DFT finished it. No distortion of lower symmetry was looked for, except any that an order of spins or orbitals brings, so the crystal may be unstable against one.", "The hull is built from a list of measured and predicted phases of these elements, in the same method. Most of those were relaxed by a learned potential and then loosely by DFT, which in a few left the potential's cell as it was.", "In our tests the cohesive energies of 22 transition metals missed by 0.4 eV per atom on average, and a compound carries its elements' errors in proportion.", "The states at the Fermi level are averaged over about 0.1 eV.", "A label such as Zn1 counts that element's sites, in the structure's order.", "The formation energy is relative to bcc Nb, fcc Cu and hcp Zn.", "Our list of phases has no other structure of this formula, so none was compared."], "caution": "Some of these results are doubtful; see the notes after them.", "structure": {"cell": {"a": 5.09, "b": 11.933, "c": 6.511, "beta": 112.98}, "sites": [["Nb", "2a", 0, 0, 0], ["Cu", "2d", 0, 0.5, 0.5], ["Zn", "2c", 0, 0, 0.5], ["Zn", "4e", 0.25, 0.25, 0], ["Zn", "8j", 0.1006, 0.3963, 0.2103], ["Zn", "8j", 0.184, 0.172, 0.3505]], "relaxed_in": "r²SCAN", "before_relaxation": {"source": "a calculated one from the Alexandria database", "space_group": "C2/m", "cell": {"a": 5.184, "b": 12.115, "c": 6.595, "beta": 112.98}, "sites": [["Nb", "2a", 0, 0, 0], ["Cu", "2d", 0, 0.5, 0.5], ["Zn", "2c", 0, 0, 0.5], ["Zn", "4e", 0.25, 0.25, 0], ["Zn", "8j", 0.101, 0.3963, 0.2103], ["Zn", "8j", 0.1841, 0.1717, 0.3506]]}}, "values": {"formation_energy_eV_per_atom": -0.058, "energy_above_hull_meV_per_atom": 36, "cohesive_energy_eV_per_atom": 2.1, "band_gap_eV": 0.0, "states_at_fermi_level_per_eV_per_atom": 0.24, "unenhanced_sommerfeld_coefficient_mJ_per_K2_per_mol_of_atoms": 0.56, "density_g_per_cm3": 7.99, "volume_Å3_per_atom": 14.0, "magnetic_order": "none", "dimensions_of_bonding": 3, "is_polar": false, "nearest_neighbours_Å": {"Cu–Zn": 2.47, "Zn–Zn": 2.48, "Nb–Zn": 2.94}, "neighbours": {"Nb": "18 Zn at 2.94 to 3.26 Å and 2 Cu at 3.26 Å", "Cu": "10 Zn (4 at 2.47 and 6 at 2.55 Å) and 2 Nb at 3.26 Å [icosahedron]", "Zn1": "8 Zn (4 at 2.50 and 4 at 2.60 Å), 2 Cu at 2.55 Å and 2 Nb at 3.26 Å [icosahedron]", "Zn2": "10 Zn at 2.49 to 2.65 Å and 2 Nb at 3.24 Å [icosahedron]", "Zn3": "1 Cu at 2.47 Å, 9 Zn at 2.48 to 2.86 Å and 2 Nb at 3.08 and 3.12 Å", "Zn4": "1 Cu at 2.55 Å, 12 Zn at 2.59 to 3.19 Å and 1 Nb at 2.94 Å"}, "lowest_mixture_of_other_formulas": [{"formula": "NbZn16", "space_group": "Cmcm", "share_of_atoms": 0.598, "formation_energy_eV_per_atom": -0.055, "structure_is_from": "the Materials Project"}, {"formula": "Cu17Zn35", "space_group": "P1", "share_of_atoms": 0.235, "formation_energy_eV_per_atom": -0.115, "structure_is_from": "the Materials Project"}, {"formula": "NbZn3", "space_group": "Pm-3m", "share_of_atoms": 0.167, "formation_energy_eV_per_atom": -0.203, "structure_is_from": "the Materials Project"}], "energy_above_that_mixture_meV_per_atom": 36}, "notes_on_the_results": {"notes": ["Weak moments appear on a coarse mesh of k-points, but not on the finest. That is from parallel spins. Another start keeps up to 0.35 μB on an atom in its final run, but isn't counted as lower."]}, "run_times": {"relaxation_and_ground_state": ["The learned potential PET-MAD, first guess at the structure, which DFT may not use (13 atoms): 10 s on 4 vCPUs (Intel Xeon).", "r²SCAN single point, 2 runs (13 atoms): 13 s (48 k-points, spin-polarised) and 15 s (240 k-points, light settings) on 4 vCPUs (AMD EPYC).", "r²SCAN single point, 12 runs: from 12 s (13 atoms, 540 k-points) to 54 s (26 atoms, 270 k-points, spin-polarised) on 16 vCPUs (AMD EPYC), summing to 4.7 min.", "r²SCAN relaxation, 6 runs: from 13 s (13 atoms, 540 k-points, 4 steps) to 1.8 min (13 atoms, 540 k-points, spin-polarised, 8 steps) on 16 vCPUs (AMD EPYC), summing to 5.7 min.", "r²SCAN single point, 2 runs (26 atoms, 120 k-points, spin-polarised, light settings): 1.7 to 2.2 min each on 16 vCPUs (AMD EPYC).", "r²SCAN single point with band energies (13 atoms, 288 k-points, bands at 368 k-points): 24 s on 16 vCPUs (AMD EPYC).", "Together these used 3.9 vCPU-hours."]}}